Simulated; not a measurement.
{"formula": "CaAu10Ga2", "space_group": "Fmmm", "property": "relaxed structure and formation energy", "method": {"name": "r²SCAN", "program": "dft", "known_error": "On alloys and other crystals with few anions or none in our tests, it missed measured formation enthalpies by 0.05 eV per atom and volumes by 1.5% on average. Its competing phases and elements may have used any of our builds. Put on one zero, their energies agreed within 0.13 meV per atom in nine of ten, but about one magnetic run in fifty ended in another state."}, "notes": ["A learned potential took the relaxation's first steps, and DFT finished it. No distortion of lower symmetry was looked for, except any that an order of spins or orbitals brings, so the crystal may be unstable against one.", "The values with spin–orbit coupling rest on a further run, with no atom moved. All the others leave it out.", "The hull is built from a list of measured and predicted phases of these elements, in the same method. Most of those were relaxed by a learned potential and then loosely by DFT, which in a few left the potential's cell as it was.", "In our tests the cohesive energies of 22 transition metals missed by 0.4 eV per atom on average, and a compound carries its elements' errors in proportion.", "The states at the Fermi level are averaged over about 0.1 eV.", "A label such as Au1 counts that element's sites, in the structure's order.", "The formation energy is relative to fcc Ca, fcc Au and α-Ga.", "Our list of phases has no other structure of this formula, so none was compared."], "structure": {"cell": {"a": 5.589, "b": 12.38, "c": 14.193}, "sites": [["Ca", "4a", 0, 0, 0], ["Au", "8e", 0.25, 0.25, 0], ["Au", "16m", 0, 0.1137, 0.3771], ["Au", "16m", 0, 0.1572, 0.1645], ["Ga", "8d", 0.25, 0, 0.25]], "relaxed_in": "r²SCAN", "before_relaxation": {"source": "a calculated one from the Alexandria database", "space_group": "Fmmm", "cell": {"a": 5.654, "b": 12.902, "c": 13.764}, "sites": [["Ca", "4a", 0, 0, 0], ["Au", "8e", 0.25, 0.25, 0], ["Au", "16m", 0, 0.1087, 0.3843], ["Au", "16m", 0, 0.1614, 0.1699], ["Ga", "8d", 0.25, 0, 0.25]]}}, "values": {"formation_energy_eV_per_atom": -0.239, "energy_above_hull_meV_per_atom": 42, "cohesive_energy_eV_per_atom": 3.47, "band_gap_eV": 0.0, "states_at_fermi_level_per_eV_per_atom": 0.27, "unenhanced_sommerfeld_coefficient_mJ_per_K2_per_mol_of_atoms": 0.64, "density_g_per_cm3": 14.53, "volume_Å3_per_atom": 18.89, "magnetic_order": "none", "formation_energy_with_spin_orbit_eV_per_atom": -0.239, "band_gap_with_spin_orbit_eV": 0.0, "states_at_fermi_level_with_spin_orbit_per_eV_per_atom": 0.28, "dimensions_of_bonding": 3, "is_polar": false, "nearest_neighbours_Å": {"Au–Ga": 2.68, "Au–Au": 2.79, "Ca–Au": 3.04}, "neighbours": {"Ca": "16 Au (4 at 3.04, 4 at 3.40 and 8 at 3.58 Å)", "Au1": "10 Au (2 at 2.79, 4 at 2.80 and 4 at 2.95 Å) and 2 Ca at 3.40 Å", "Au2": "2 Ga at 2.68 Å, 7 Au at 2.80 to 3.07 Å and 2 Ca at 3.58 Å [1 more Au at 3.49 Å]", "Au3": "2 Ga at 2.69 Å, 7 Au at 2.90 to 3.34 Å and 1 Ca at 3.04 Å", "Ga": "8 Au (4 at 2.68 and 4 at 2.69 Å) and 2 Ga at 2.79 Å"}, "shortest_distances_of_other_pairs_Å": {"Ca–Ga": 3.81}, "lowest_mixture_of_other_formulas": [{"formula": "CaAu6", "space_group": "C2/c", "share_of_atoms": 0.538, "formation_energy_eV_per_atom": -0.388, "structure_is_from": "OQMD"}, {"formula": "Au3Ga2", "space_group": "Pnma", "share_of_atoms": 0.385, "formation_energy_eV_per_atom": -0.187, "structure_is_from": "Alexandria"}, {"formula": "Au", "share_of_atoms": 0.077}], "energy_above_that_mixture_meV_per_atom": 42}, "notes_on_the_results": {"notes": ["No lower state came from starting with parallel spins."]}, "run_times": {"relaxation_and_ground_state": ["The learned potential PET-MAD, first guess at the structure, which DFT may not use (13 atoms): 13 s on 4 vCPUs (AMD EPYC).", "r²SCAN single point, 2 runs (13 atoms): 29 s (45 k-points, spin-polarised) and 29 s (160 k-points, light settings) on 4 vCPUs (Intel Xeon).", "r²SCAN single point, 3 runs (13 atoms): from 11 s (160 k-points, spin-polarised, light settings) to 23 s (384 k-points) on 16 vCPUs (Intel Xeon), summing to 48 s.", "r²SCAN relaxation, 2 runs (13 atoms, 6 steps): 15 s (160 k-points) and 42 s (384 k-points) on 16 vCPUs (Intel Xeon).", "r²SCAN single point with band energies (13 atoms, 240 k-points, bands at 160 k-points): 49 s on 16 vCPUs (Intel Xeon).", "r²SCAN single point with density of states (13 atoms, 81 k-points, 648-point k-mesh for the density of states): 17 s on 16 vCPUs (Intel Xeon).", "r²SCAN+SOC single point with density of states (13 atoms, 81 k-points, 648-point k-mesh for the density of states): 66 s on 16 vCPUs (Intel Xeon).", "Together these used 68 vCPU-minutes."]}}